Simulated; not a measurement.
{"formula": "MnBrCl", "space_group": "C2/m", "property": "orbital make-up of the electronic states", "method": {"name": "r²SCAN+U+rVV10 (U = 1.7 eV on Mn), with Löwdin's projections of the states", "program": "our DFT code", "known_error": "In our tests on eleven compounds of Cr to Ni, VASP's U, which acts on other orbitals than our DFT code's, gave the d states 1 to 9 points more of the valence edge, in one made the lowest empty state another band's, and moved the d states' centre up by up to 0.4 eV and the anion's p down by up to 0.6 in the five where those were compared, while another choice of orbitals often changes a share by 10 to 60% of itself."}, "notes": ["Our DFT code projects the states on free atoms' orbitals, made orthogonal by Löwdin's method, and our own script averages over energy, so counts and shares are approximate.", "A shell's centre is the mean energy of the middle 80% of its filled states, over all its element's atoms, and its marks are the means around their 10% and 90% points. Its count includes its share of the bonds, so a formally empty shell has one too.", "Energies are from the valence-band top, and states are counted down to −12 eV, or −17 for Br 4p and Cl 3p. A shell may have gaps between its marks, so its centre is a mean and needn't be a level. Weight in a distant band can pull a mark far out, and the centre too.", "The U lowers the filled states of the shell that it acts on and raises the empty ones, so these figures depend on its size.", "The shares of the highest filled and the lowest empty state are means over any states that are degenerate with them. Those within 0.3 eV can differ, since a flatter band nearby can outweigh that state.", "The rest of the states lies in shells that aren't named, such as most elements' outer s, or in no orbital, as between the atoms. Most metals' empty p shells aren't projected on, so their neighbours' counts and shares take in part of that weight.", "These states are calculated without spin–orbit coupling, which would split Br 4p.", "The remaining notes are on the crystal's structure and ground state.", "In our tests on five chlorides and bromides, the gap in r²SCAN with a U was up to 1.5 eV too narrow.", "r²SCAN+U+rVV10 can choose the wrong magnetic order, or give one to a crystal that really has none."], "values": {"filled_shells": {"Mn 3d": {"electrons_per_atom": 5.2, "centre_eV": -3.07, "lower_mark_eV": -4.3, "upper_mark_eV": -1.0}, "Br 4p": {"electrons_per_atom": 5.6, "centre_eV": -2.09, "lower_mark_eV": -4.0, "upper_mark_eV": -0.4}, "Cl 3p": {"electrons_per_atom": 5.6, "centre_eV": -2.82, "lower_mark_eV": -4.4, "upper_mark_eV": -1.0}}, "shares_within_0.3_eV_of_the_valence_band_top_percent": {"Br 4p": 51, "Mn 3d": 26, "Cl 3p": 22, "the rest": 1}, "shares_within_0.3_eV_of_the_conduction_band_bottom_percent": {"Mn 3d": 88, "Cl 3p": 1, "Br 4p": 1, "the rest": 10}, "shares_of_the_highest_filled_state_percent": {"Br 4p": 58, "Mn 3d": 23, "Cl 3p": 18}, "shares_of_the_lowest_empty_state_percent": {"Mn 3d": 86, "Cl 3p": 1, "the rest": 12}}, "structure": {"cell": {"a": 13.605, "b": 3.78, "c": 6.514, "beta": 116.74}, "sites": [["Mn", "4i", 0.2497, 0, 0.2465], ["Br", "4i", 0.378, 0, 0.7022], ["Cl", "4i", 0.1383, 0, 0.8093]], "relaxed_in": "r²SCAN+U+rVV10 (U = 1.7 eV on Mn)", "starting_structure": "a calculated one from the Alexandria database"}, "ground_state": {"method": "r²SCAN+U+rVV10", "program": "our DFT code", "energy_above_hull_meV_per_atom": 2, "magnetic_order": "antiferromagnetic"}, "run_times": {"this_property": ["Our DFT code, r²SCAN+U+rVV10 single point with density of states (12 atoms, 7×7×7 k-mesh, 15×15×15 k-mesh for the density of states, spin-polarised): 84 s on 16 vCPUs (AMD EPYC)."]}}